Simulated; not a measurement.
{"formula": "LaRuSi", "space_group": "P4/nmm", "property": "vacancy", "of": {"defect": "Si vacancy", "charge": 0}, "method": {"name": "r²SCAN supercell, relaxed in a fixed cell", "program": "dft", "known_error": "In 25 pure metals the vacancy's energy was 0.3 eV from the measured one on average and up to 1.1 eV off; no alloy or metallic compound was checked, and of magnetic compounds only two oxides, whose O vacancies were 0.3 and 0.9 eV too high."}, "notes": ["It is in a supercell of 48 atoms that repeats every 11.1 Å.", "In the compound the chemical potential of Si is at most its element's, and wherever it is lower, the vacancy costs less by as much."], "caution": "Some of these results are doubtful; see the notes after them.", "structure": {"origin_choice": 2, "cell": {"a": 4.246, "c": 7.193}, "sites": [["La", "2c", 0.25, 0.25, 0.3132], ["Ru", "2a", 0.75, 0.25, 0], ["Si", "2c", 0.25, 0.25, 0.8374]], "relaxed_in": "r²SCAN", "starting_structure": "a measured one from the Crystallography Open Database"}, "values": {"formation_energy_with_its_atom_put_in_its_element_eV": 4.06, "the_same_with_no_atom_moved_eV": 4.35, "element_as": "Si (space group Fd-3m)", "change_of_net_moment_muB": 0.0}, "ground_state": {"method": "r²SCAN", "program": "dft", "energy_above_hull_meV_per_atom": 0, "magnetic_order": "none"}, "notes_on_the_results": {"notes": ["The energy with no atom moved is rough, since it adds the gain by relaxing as found on the relaxation's coarser k-points.", "Relaxing moves the nearest atoms: 4 Ru by 0.04 Å outwards.", "The final run's finer k-points lowered the vacancy's energy by 0.08 eV, which is included. A learned potential (PET-OMat) gave DFT its first guess, and found no other low minimum by pushing the atoms around this vacancy."]}, "run_times": {"this_property": ["The learned potential PET-OMat, relaxations of a supercell with a vacancy (47 atoms, 1 defect position): 31 s on 16 vCPUs (AMD EPYC).", "r²SCAN relaxation in a fixed cell, 2 runs (16 k-points): 22 s (48 atoms, 4 steps) and 26 s (47 atoms, 6 steps) on 16 vCPUs (AMD EPYC).", "r²SCAN single point, 3 runs (47 atoms): from 61 s to 85 s (both of those: 16 k-points, spin-polarised) on 16 vCPUs (AMD EPYC), summing to 3.6 min.", "r²SCAN single point, 3 runs: from 5 s (6 atoms, 128 k-points) to 38 s (47 atoms, 16 k-points) on 4 vCPUs (AMD EPYC), summing to 62 s.", "Together these used 83 vCPU-minutes.", "Its runs, timed or not, include those on the perfect crystal, but not any shared ones behind its element's energy."]}}